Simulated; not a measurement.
{"fragment": "MoO2I2", "formula": "MoO2I2", "covered_by": "Al*, 16 in the cell, or 14.3 a nm²", "face": "Mo(110)", "about": "Part of a network of reactions for the thermal atomic layer deposition of Mo on itself. The slab was cut from the crystal at rev-vdW-DF2's lattice (a = 3.149 Å), and is 6.7 Å thick, with its lowest 50% of atoms held. In rev-vdW-DF2's tests of this slab with Cl, CO and an adatom, a finer k-mesh than the energies' moved an energy of adsorption by up to 0.03 eV (1.5%), a wider cell (where the site was the same) by 0.02 eV (0.8%), and more held layers by 0.02 eV (0.9%), where the percentages are of those energies' mean size. ", "method": "Plane-wave PAW DFT in our DFT code. rev-vdW-DF2 made the structures and vibrations, from starts that learned potentials proposed, and r²SCAN+rVV10, optB88-vdW and RPBE are single points on those structures. optB88-vdW is close kin to rev-vdW-DF2, so their agreement shows little. RPBE has no dispersion, so it binds large fragments too weakly, to the slab and to each other. A star marks what is adsorbed. Energies are electronic, with no zero-point energy unless they say so. PET-MAD ran with D3 dispersion. The slab is Mo64, with its lowest 32 atoms held, in a cell of 1.12 nm² by 25 Å, with a dipole correction. Its k-mesh is 2×2 shifted for structures and 3×3 for energies, which are extrapolated from a Gaussian smearing of 0.2 eV. Each energy had a search for lower electronic states. rev-vdW-DF2's also tested for a magnet, and the other methods have spin only where it found one. In a bond or a structure the slab's atoms are marked (s) and the layer's (l), and z is from the slab's highest atom under the layer alone. Atoms count as bonded within 1.22 times the sum of their covalent radii plus 0.1 Å, and hollows of different stacking aren't told apart. Wavenumbers are with the slab held still, so by the reduced mass the stretch of a bond to one of its atoms is too low, by up to about half where that atom is much the lighter. The layer is held still too, so the stretch of a heavy atom's bond to one of its light atoms can be several times too low. The layer serves as the surface. Its atoms stay near their places in the lowest arrangement found in which all touch the slab, and none of the slab's moves by over about 1.8 Å. Each energy is taken against that layer alone. Whatever the equation names is added to the whole layer. Whether such a layer would form, or last at a process's temperature, isn't tested here.", "the_layer_alone_in_rev-vdW-DF2": {"copies_by_their_bonds": {"Al to 3 Mo": 16}, "contacts_of_bonding_length_between_copies": {"Al–Al": 48}}, "known_errors": ["Against 9 binding energies of H, O and small molecules on Ru, Rh and Ir, derived from measurements, the mean absolute error was 0.33 eV (29% of the mean size) in rev-vdW-DF2, 0.49 (43%) in r²SCAN+rVV10, 0.33 (29%) in optB88-vdW and 0.29 (25%) in RPBE. In rev-vdW-DF2, all of them were too strong. RPBE's error is mostly that of NH₃ and two alkanes, which it binds too weakly or not at all. In rev-vdW-DF2, 7 differences between them of over 0.2 eV (0.61 on average) were 25% off, and 100% had the right sign. So rev-vdW-DF2 missed our pass mark (0.2 eV and 25%, with differences under 50% off and 85% right in sign). Trends between faces are barely tested. No measured case had a halogen, a precursor or a large ligand, or was on Mo or a compound.", "In all 26 whole reactions that were checked against tabulated enthalpies (of metal halides, carbonyls and RuO₄), all four methods put the way from the gaseous precursor to the film too far uphill, by a mean 1.6 to 1.9 eV a molecule (47% to 57% of the mean size). Their spread doesn't show this error, and how it's shared among the steps is unknown.", "That check is of clean faces. Among spectators only two values were checked, water's binding among O on Ru and CO's barrier to burning among O on Rh (with 0.44 of a layer, against the measured 0.5), and the mean absolute error was 0.18 eV (20% of the mean size) in rev-vdW-DF2, 0.33 (37%) in r²SCAN+rVV10, 0.18 (21%) in optB88-vdW and 0.27 (30%) in RPBE. These are too few for a pass.", "A lower arrangement may exist. A fragment that is no step's reactant has seldom had such a start.", "Of 161 random states and tops on covered faces, a search twice as long from another seed found one lower by over 0.1 eV for 29 (18%), by 1.12 eV at most, and only a higher one for 25. It found one for 1 of the 2 that had none.", "In 14 random cases with no spin in the narrower cells, VASP's r²SCAN+rVV10 gave the saddles' heights over their two ends within 0.008 eV of this program's on average (1.0% of their mean size), and 0.04 eV at worst."], "search": "The learned potential PET-MAD relaxed 112 starts, and then 96 changes to the lowest. The starts brought the free molecule down onto the layer, and as that could bond its centre to the surface, 72 more were docked. Another learned potential relaxed the lowest again, with more starts. DFT relaxed 5 of the proposed structures.", "reaction": "MoO2I2(g) → MoO2I2*", "its_energy_eV": {"covered": {"rev-vdW-DF2": -4.14, "r²SCAN+rVV10": -5.01, "optB88-vdW": -4.33, "RPBE": -2.37, "range": "2.64 eV, 67% of their mean size (0.87 eV without RPBE)", "signs": "agree"}, "clean": {"rev-vdW-DF2": -6.28, "r²SCAN+rVV10": -7.0, "optB88-vdW": -6.14, "RPBE": -4.01}}, "rise_from_the_clean_face_eV": {"rev-vdW-DF2": 2.13, "r²SCAN+rVV10": 1.99, "optB88-vdW": 1.81, "RPBE": 1.64, "range": "0.49 eV, 26% of their mean size (0.32 eV without RPBE)", "signs": "agree"}, "in_rev-vdW-DF2": {"bonded": "Mo to 3 Al; I to 2 Al; I to 1 Al; O to 3 Al; O to 2 Al", "bonded_on_the_clean_face": "Mo to 4 Mo; I to 4 Mo (×2); O to 3 Mo (×2)", "bonds_to_the_slab_Å": {"Mo1–Al(l)": [2.5, 2.61, 2.91], "I2–Al(l)": [2.99, 3.24], "I3–Al(l)": [3.02], "O4–Al(l)": [1.86, 1.94, 1.99], "O5–Al(l)": [1.82, 1.86]}, "own_bonds_Å": {"Mo1–I2": 2.8, "Mo1–I3": 2.77, "Mo1–O4": 2.26, "Mo1–O5": 2.04}, "bader_charge_e": -4.09, "bader_charges_e": {"Mo1": 0.17, "I2": -0.52, "I3": -0.48, "O4": -1.71, "O5": -1.55}, "work_function_eV": {"the_layer_alone": 4.59, "with_it": 4.59}, "moment_of_the_cell_μB": 1.76, "wavenumbers_cm-1": "27 37 51 57 70 83 160 166 175 308 372 394 423 457 542", "structure_Å": "Mo1 0.00 0.00 4.17; I2 -2.48 0.99 5.01; I3 -0.05 -2.66 4.94; O4 0.56 2.03 3.37; O5 1.94 -0.23 3.56; Al(l) 1.98 1.26 2.45; Al(l) -0.93 1.44 2.20; Al(l) -0.59 -1.18 2.05; Al(l) -3.74 1.19 2.31; Al(l) 0.60 -3.79 2.21; Al(l) 0.67 3.67 2.34; Al(l) 2.30 -1.43 2.25"}, "doubts": ["Some of these results are doubtful; see the notes after them."], "notes_on_the_results": {"doubts": ["On PET-MAD 35 of 112 starts of MoO2I2* broke up, so it may split as it lands. Its state is only the lowest that stayed whole.", "On PET-MAD 109 of 112 starts of MoO2I2* on the clean face broke up, so it may split as it lands. Its state is only the lowest that stayed whole."]}, "run_times": ["a search for a fragment's layers with the learned potential PET-MAD (82 atoms): 610 s on 16 vCPUs (AMD EPYC).", "anneals by molecular dynamics, and relaxations with a learned potential, and not DFT (80 atoms): 119 s on one shared H100.", "relaxations with a learned potential, and not DFT, 2 runs (80 to 85 atoms): 1 to 10 s each on one shared H100.", "rev-vdW-DF2 relaxation of a slab in our DFT code, 8 runs (80 to 85 atoms): 33 to 421 s each on 16 vCPUs (AMD EPYC, Intel Xeon).", "rev-vdW-DF2 single point on a slab in our DFT code, with a search for lower electronic states, 5 runs (80 to 85 atoms): 21 to 828 s each on 16 vCPUs (AMD EPYC, Intel Xeon).", "a search for a fragment's poses with the learned potential PET-MAD (85 atoms): 959 s on 16 vCPUs (Intel Xeon).", "r²SCAN+rVV10 single point on a slab in our DFT code, with a search for lower electronic states, 2 runs (80 to 85 atoms): 193 to 540 s each on 16 vCPUs (AMD EPYC, Intel Xeon).", "optB88-vdW single point on a slab in our DFT code, with a search for lower electronic states, 2 runs (80 to 85 atoms): 53 to 547 s each on 16 vCPUs (AMD EPYC, Intel Xeon).", "RPBE single point on a slab in our DFT code, with a search for lower electronic states, 2 runs (80 to 85 atoms): 50 to 216 s each on 16 vCPUs (AMD EPYC).", "rev-vdW-DF2 force constants of an adsorbate by finite differences in our DFT code (85 atoms): 2,191 s on 16 vCPUs (Intel Xeon)."]}